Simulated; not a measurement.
{"material": "amorphous La₂Si₂O₇ on Si", "family": "amorphous insulators on silicon, germanium and other cubic channels", "design": {"channel": "Si", "host": "Si", "guest": "La", "share": 0.5, "nitrogen": 0}, "what": "one cell of amorphous La₂Si₂O₇", "formula": "La18O63Si18", "method": "Quenched from the melt with the learned potential PET-MAD, which also gave the vibrations, and relaxed with its cell in r²SCAN (our DFT code). The gap with vibrations is from one snapshot, so its difference from the gap at rest is noisy. A gap is at Γ. It passes over one filled level for every 20 anions, and up to as many empty ones that are spread over fewer than ten atoms. The optical permittivity is from r²SCAN in VASP.", "check_against_measurements": {"summary": "This method failed its check, against internal photoemission from one group on 12 channels and photoemission from seven groups on silicon. Between channels, a change in the insulator's conduction edge over the channel's valence edge was 0.68 eV off (root mean square), where 0.5 was allowed and predicting no change gives 0.70. A change of insulator was 0.69 eV off for electrons, against 0.64, and 0.87 for holes, against 0.92. Without silica, both were about twice as far off as predicting no change. Against internal photoemission, the conduction edges of insulators other than silica lay 0.5 eV too low on silicon, on average, and 0.5 eV too high on germanium. Barriers for holes were 0.7 eV too high on average, and Al₂O₃'s and HfO₂'s on silicon 0.9 to 2.3 eV too high. Nine of the alloy channels weren't compared, SiGe among them. The channel's gap, which the barrier for electrons subtracts, is unchecked, as are the density, the permittivity and the bonds.", "properties": {}}, "caveats": ["By our own rule, a cell is partly crystallised if its cations' strongest Bragg peak is over half a perfect crystal's. Glassy ones have 0.15 to 0.4 of it, and some lie between.", "The hybrid's gaps of these glasses can miss those of real films by about 2 eV either way. Silica's is 9.9 eV against a measured 8.9 (Afanas'ev and Stesmans, 2000)."], "quench_ps": 13.8, "partly_crystallised": false, "density_g_cm3": 4.428, "optical_permittivity_zz": 3.145, "gap_ev": {"r2scan": 4.515, "hse06": 5.571, "dielectric_dependent_pbe0": 6.921, "dielectric_dependent_pbe0_with_vibrations": 7.013}, "cations": {"La": {"anions_around": 7.278, "median_bond_angstrom": 2.505}, "Si": {"anions_around": 4.0, "median_bond_angstrom": 1.633}}, "largest_force_left_ev_angstrom": 0.044, "structure_from_learned_potential": {"lattice_angstrom": [[11.44, 0.0, 0.0], [0.0, 11.44, 0.0], [0.0, 0.0, 11.44]], "sites_fractional": [["La", 0.6504, 0.834, 0.6223], ["O", 0.2633, 0.4297, 0.4471], ["O", 0.3821, 0.1787, 0.0919], ["Si", 0.2249, 0.1655, 0.6263], ["La", 0.2099, 0.8621, 0.5216], ["Si", 0.6498, 0.0507, 0.1634], ["Si", 0.3649, 0.3376, 0.492], ["La", 0.9158, 0.457, 0.8796], ["O", 0.9411, 0.8264, 0.1315], ["O", 0.3937, 0.8234, 0.3724], ["O", 0.2373, 0.9454, 0.1491], ["Si", 0.4875, 0.1764, 0.9986], ["O", 0.8704, 0.3754, 0.4352], ["O", 0.4314, 0.1156, 0.8831], ["O", 0.3107, 0.5408, 0.6932], ["Si", 0.7459, 0.132, 0.5336], ["Si", 0.5716, 0.4444, 0.6286], ["O", 0.8828, 0.948, 0.95], ["La", 0.2586, 0.5388, 0.9121], ["Si", 0.0845, 0.3161, 0.0827], ["O", 0.8905, 0.8769, 0.7334], ["O", 0.9647, 0.2318, 0.8203], ["O", 0.1387, 0.3799, 0.8085], ["O", 0.5263, 0.9574, 0.5344], ["Si", 0.8346, 0.3723, 0.5711], ["La", 0.0115, 0.1986, 0.3794], ["O", 0.5933, 0.7082, 0.4643], ["O", 0.054, 0.7455, 0.6448], ["Si", 0.9469, 0.8331, 0.6113], ["La", 0.1054, 0.5362, 0.6324], ["La", 0.3268, 0.3681, 0.1941], ["O", 0.9574, 0.3705, 0.0634], ["O", 0.1238, 0.2147, 0.9803], ["O", 0.3937, 0.5441, 0.0664], ["La", 0.0232, 0.6136, 0.1586], ["La", 0.6344, 0.3269, 0.342], ["O", 0.7864, 0.0082, 0.1537], ["La", 0.2638, 0.0316, 0.9702], ["O", 0.6167, 0.1855, 0.5095], ["O", 0.4855, 0.4107, 0.5212], ["La", 0.7741, 0.608, 0.3954], ["O", 0.5435, 0.5761, 0.6733], ["O", 0.2786, 0.894, 0.8065], ["O", 0.4041, 0.8588, 0.9873], ["O", 0.1716, 0.6954, 0.0279], ["Si", 0.1021, 0.2496, 0.8389], ["Si", 0.626, 0.3196, 0.8527], ["O", 0.7314, 0.7894, 0.2877], ["O", 0.0782, 0.5937, 0.8171], ["O", 0.0408, 0.0344, 0.2629], ["O", 0.7156, 0.4925, 0.2471], ["O", 0.6038, 0.1039, 0.0407], ["Si", 0.2644, 0.5663, 0.3926], ["O", 0.5721, 0.9331, 0.199], ["O", 0.7157, 0.8175, 0.0597], ["Si", 0.6406, 0.8043, 0.1825], ["La", 0.842, 0.0761, 0.8006], ["O", 0.4115, 0.6998, 0.8155], ["O", 0.1767, 0.4219, 0.0564], ["O", 0.8183, 0.2355, 0.6102], ["O", 0.6728, 0.1915, 0.8214], ["O", 0.399, 0.2556, 0.3841], ["O", 0.1845, 0.1556, 0.7669], ["O", 0.0106, 0.9325, 0.5304], ["O", 0.3025, 0.0514, 0.6001], ["O", 0.117, 0.2043, 0.5474], ["Si", 0.4055, 0.8435, 0.8467], ["O", 0.4043, 0.5988, 0.387], ["La", 0.0203, 0.7689, 0.8889], ["La", 0.9154, 0.8783, 0.3387], ["O", 0.5455, 0.7035, 0.1703], ["La", 0.5984, 0.5176, 0.083], ["O", 0.5511, 0.3534, 0.7332], ["La", 0.4516, 0.038, 0.3718], ["O", 0.1963, 0.6471, 0.4819], ["O", 0.1338, 0.8354, 0.3229], ["O", 0.7278, 0.0303, 0.6327], ["Si", 0.4124, 0.6347, 0.6885], ["O", 0.2189, 0.5616, 0.261], ["O", 0.1168, 0.2723, 0.2129], ["Si", 0.165, 0.9642, 0.2694], ["O", 0.3266, 0.2715, 0.6123], ["O", 0.9442, 0.664, 0.3282], ["O", 0.2444, 0.0279, 0.3687], ["O", 0.621, 0.1388, 0.2666], ["O", 0.8395, 0.7779, 0.5335], ["O", 0.7081, 0.4256, 0.8914], ["O", 0.9125, 0.4486, 0.6581], ["La", 0.503, 0.0956, 0.6869], ["O", 0.8273, 0.0983, 0.4244], ["O", 0.7013, 0.4396, 0.5701], ["La", 0.3364, 0.7406, 0.1514], ["O", 0.5289, 0.3092, 0.9591], ["O", 0.4038, 0.7315, 0.5832], ["Si", 0.8361, 0.8968, 0.0708], ["O", 0.5202, 0.377, 0.1969], ["O", 0.5176, 0.8988, 0.7766], ["Si", 0.4561, 0.72, 0.444], ["O", 0.9137, 0.6276, 0.9811]]}, "structure_after_r2scan": {"lattice_angstrom": [[11.297, 0.241, 0.212], [0.241, 11.422, 0.022], [0.212, 0.022, 11.674]], "sites_fractional": [["La", 0.6474, 0.8314, 0.621], ["O", 0.2654, 0.4344, 0.4499], ["O", 0.3769, 0.1826, 0.093], ["Si", 0.2238, 0.1676, 0.627], ["La", 0.2038, 0.8643, 0.5185], ["Si", 0.6469, 0.0501, 0.1633], ["Si", 0.3678, 0.3401, 0.4965], ["La", 0.9165, 0.4653, 0.877], ["O", 0.9501, 0.8282, 0.1311], ["O", 0.3944, 0.8279, 0.3787], ["O", 0.2461, 0.9444, 0.1567], ["Si", 0.4851, 0.1783, 0.9987], ["O", 0.8829, 0.3742, 0.4404], ["O", 0.4322, 0.1142, 0.8889], ["O", 0.3142, 0.5345, 0.6901], ["Si", 0.7469, 0.1357, 0.5397], ["Si", 0.5718, 0.4444, 0.6286], ["O", 0.8978, 0.9507, 0.9492], ["La", 0.265, 0.5277, 0.91], ["Si", 0.0838, 0.3189, 0.083], ["O", 0.8794, 0.8712, 0.7327], ["O", 0.9605, 0.2318, 0.827], ["O", 0.1332, 0.379, 0.8159], ["O", 0.534, 0.9619, 0.5323], ["Si", 0.8411, 0.3713, 0.5736], ["La", 0.0174, 0.1923, 0.3843], ["O", 0.5948, 0.7067, 0.4657], ["O", 0.0564, 0.7488, 0.6454], ["Si", 0.9415, 0.8314, 0.6109], ["La", 0.1104, 0.5345, 0.6311], ["La", 0.3257, 0.3657, 0.199], ["O", 0.9587, 0.3845, 0.0608], ["O", 0.121, 0.2153, 0.9812], ["O", 0.3995, 0.5418, 0.0631], ["La", 0.0239, 0.6122, 0.1456], ["La", 0.637, 0.318, 0.3446], ["O", 0.788, 0.0098, 0.1514], ["La", 0.2615, 0.0351, 0.9826], ["O", 0.6162, 0.1954, 0.5218], ["O", 0.4861, 0.4123, 0.5255], ["La", 0.7782, 0.6018, 0.391], ["O", 0.5442, 0.5789, 0.6717], ["O", 0.2539, 0.894, 0.8226], ["O", 0.4, 0.8542, 0.9808], ["O", 0.1789, 0.6887, 0.0203], ["Si", 0.0987, 0.2479, 0.8421], ["Si", 0.6227, 0.3207, 0.8523], ["O", 0.731, 0.7843, 0.2805], ["O", 0.0885, 0.5946, 0.8117], ["O", 0.035, 0.0318, 0.2599], ["O", 0.7148, 0.4847, 0.254], ["O", 0.6046, 0.1097, 0.0446], ["Si", 0.2669, 0.57, 0.3913], ["O", 0.5706, 0.9321, 0.1929], ["O", 0.7273, 0.8221, 0.056], ["Si", 0.6458, 0.8031, 0.1746], ["La", 0.8434, 0.0758, 0.798], ["O", 0.3949, 0.6989, 0.8093], ["O", 0.1818, 0.4188, 0.0599], ["O", 0.8231, 0.2345, 0.613], ["O", 0.6695, 0.1899, 0.822], ["O", 0.4034, 0.2563, 0.3904], ["O", 0.1858, 0.1556, 0.7668], ["O", 0.9999, 0.9332, 0.5302], ["O", 0.3036, 0.0513, 0.5953], ["O", 0.114, 0.21, 0.5543], ["Si", 0.3885, 0.8415, 0.844], ["O", 0.408, 0.6016, 0.3859], ["La", 0.0367, 0.7742, 0.8768], ["La", 0.9137, 0.8738, 0.3355], ["O", 0.5535, 0.7028, 0.158], ["La", 0.6023, 0.5068, 0.0879], ["O", 0.5496, 0.3587, 0.7361], ["La", 0.4469, 0.036, 0.3773], ["O", 0.1931, 0.6508, 0.4802], ["O", 0.1361, 0.8368, 0.3266], ["O", 0.7278, 0.0316, 0.6343], ["Si", 0.4074, 0.6343, 0.6852], ["O", 0.226, 0.5629, 0.262], ["O", 0.1098, 0.272, 0.2105], ["Si", 0.1639, 0.9646, 0.2719], ["O", 0.3253, 0.2727, 0.6139], ["O", 0.9466, 0.6615, 0.3188], ["O", 0.2311, 0.0359, 0.3696], ["O", 0.6142, 0.1318, 0.2707], ["O", 0.8413, 0.7714, 0.5336], ["O", 0.7066, 0.4215, 0.8919], ["O", 0.9152, 0.4479, 0.6581], ["La", 0.5001, 0.0983, 0.6888], ["O", 0.8248, 0.1066, 0.4247], ["O", 0.7045, 0.4389, 0.5705], ["La", 0.3392, 0.7344, 0.1424], ["O", 0.5211, 0.3116, 0.9575], ["O", 0.3962, 0.7304, 0.5812], ["Si", 0.8459, 0.9002, 0.0683], ["O", 0.522, 0.3695, 0.2004], ["O", 0.496, 0.8969, 0.7664], ["Si", 0.4565, 0.7199, 0.4452], ["O", 0.9202, 0.6346, 0.9746]]}, "run_times": ["r²SCAN and HSE06 on the channel's crystal in our DFT code (8 atoms): 26 s on 16 vCPUs (Intel Xeon).", "melt, quench and vibrations of the glass with PET-MAD, 6 runs (99 atoms): 2,179 to 2,580 s each on 4 vCPUs (AMD EPYC).", "r²SCAN relaxation of the glass in our DFT code, 6 runs (99 atoms): 121 to 336 s each on 16 vCPUs (AMD EPYC, Intel Xeon).", "levels of the glass in our DFT code, once with HSE06 and twice with dielectric-dependent PBE0, 6 runs (99 atoms): 197 to 767 s each on 16 vCPUs (AMD EPYC, Intel Xeon).", "melt and quench of the insulator on the channel with PET-MAD, 10 runs (214 atoms): 912 to 1,301 s each on 16 vCPUs (AMD EPYC).", "r²SCAN relaxation of the stack in our DFT code, 10 runs (214 atoms): 134 to 313 s each on 16 vCPUs (AMD EPYC, Intel Xeon)."]}